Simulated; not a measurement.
{"formula": "Ba2ThTcO6", "space_group": "Fm-3m", "property": "relaxed structure and formation energy", "method": {"name": "r²SCAN", "program": "our DFT code", "known_error": "On oxides and halides in our tests, it missed measured formation enthalpies by 0.07 eV per atom and volumes by 1% on average. Its competing phases and elements may have used any of our builds. Put on one zero, their energies agreed within 0.13 meV per atom in nine of ten, but about one magnetic run in fifty ended in another state."}, "notes": ["A learned potential took the relaxation's first steps, and DFT finished it. No distortion of lower symmetry was looked for, except any that an order of spins or orbitals brings, so the crystal may be unstable against one.", "The values with spin–orbit coupling rest on a further run, with no atom moved and the spins started along c. All the others leave it out. In our tests on ThN and ThTe, the coupling raised the formation energy by 0.01 eV per atom in our DFT code, but by 0.06 and 0.03 in VASP.", "The hull is built from a list of measured and predicted phases of these elements, in the same method. Most of those were relaxed by a learned potential and then loosely by DFT, which in a few left the potential's cell as it was.", "In our tests the cohesive energies of 22 transition metals missed by 0.4 eV per atom on average, and a compound carries its elements' errors in proportion.", "In our tests the cohesive energies of Th to Cm missed by up to 1 eV per atom.", "The density takes Tc's mass number as 98.", "The formation energy is relative to bcc Ba, fcc Th, hcp Tc and O₂ molecules.", "Our list of phases has no other structure of this formula, so none was compared.", "Its gap is called direct or indirect in the zone of the magnetic cell, which is twice as large as the crystal's primitive cell and folds its bands.", "r²SCAN can choose the wrong magnetic order, or give one to a crystal that really has none."], "caution": "Some of these results are doubtful; see the notes after them.", "values": {"formation_energy_eV_per_atom": -3.004, "energy_above_hull_meV_per_atom": 55, "cohesive_energy_eV_per_atom": 6.34, "band_gap_eV": 1.44, "gap_is_direct": false, "least_direct_gap_eV": 1.77, "density_g_per_cm3": 7.35, "volume_Å3_per_atom": 15.82, "magnetic_order": "antiferromagnetic", "kind_of_order_is_decided_in_this_method": true, "net_moment_μB_per_formula_unit": 0.0, "formation_energy_with_spin_orbit_eV_per_atom": -3.006, "band_gap_with_spin_orbit_eV": 1.44, "dimensions_of_bonding": 3, "is_polar": false, "nearest_neighbours_Å": {"Tc–O": 2.02, "Th–O": 2.28, "Ba–O": 3.04}, "neighbours": {"Ba": "12 O at 3.04 Å [BaO₁₂ cuboctahedron]", "Th": "6 O at 2.28 Å [ThO₆ octahedron]", "Tc": "6 O at 2.02 Å [TcO₆ octahedron]", "O": "1 Tc at 2.02 Å, 1 Th at 2.28 Å and 4 Ba at 3.04 Å"}, "shortest_distances_of_other_pairs_Å": {"Ba–Th": 3.72, "Ba–Tc": 3.72}, "lowest_mixture_of_other_formulas": [{"formula": "Ba2TcO4", "space_group": "I4/mmm", "share_of_atoms": 0.7, "formation_energy_eV_per_atom": -2.573, "structure_is_by_analogy": true}, {"formula": "ThO2", "space_group": "Fm-3m", "share_of_atoms": 0.3, "formation_energy_eV_per_atom": -4.194, "structure_is_from": "the Materials Project"}], "energy_above_that_mixture_meV_per_atom": 55}, "structure": {"cell": {"a": 8.585}, "sites": [["Ba", "8c", 0.25, 0.25, 0.25], ["Th", "4a", 0, 0, 0], ["Tc", "4b", 0.5, 0.5, 0.5], ["O", "24e", 0.265, 0, 0]], "relaxed_in": "r²SCAN", "before_relaxation": {"source": "a calculated one from the Alexandria database", "space_group": "Fm-3m", "cell": {"a": 8.657}, "sites": [["Ba", "8c", 0.25, 0.25, 0.25], ["Th", "4a", 0, 0, 0], ["Tc", "4b", 0.5, 0.5, 0.5], ["O", "24e", 0.2642, 0, 0]]}}, "notes_on_the_results": {"notes": ["Through its 12 O, Ba shares faces with 6 Ba, 4 Th and 4 Tc, and corners with 12 Ba. Through its 6 O, Th shares faces with 8 Ba, and corners with 6 Tc. Through its 6 O, Tc shares faces with 8 Ba, and corners with 6 Th.", "Technetium and thorium have no stable isotopes, so this crystal is radioactive.", "Without a U, the gap in r²SCAN of a compound with moments on an open d shell can be several times too narrow."]}, "run_times": {"relaxation_and_ground_state": ["The learned potential PET-MAD, first guess at the structure, which DFT may not use (10 atoms): 13 s on 4 vCPUs (Intel Xeon).", "Our DFT code, r²SCAN single point, 8 runs: from 4 s (10 atoms, 4×4×4 k-mesh, spin-polarised, light settings) to 16 s (10 atoms, 6×6×6 k-mesh, spin-polarised) on 4 vCPUs, summing to 80 s.", "Our DFT code, r²SCAN relaxation (10 atoms, 4×4×4 k-mesh, spin-polarised, 5 steps): 7 s on 4 vCPUs (AMD EPYC).", "Our DFT code, r²SCAN single point with band energies, 3 runs (20 atoms, 108 k-points, spin-polarised): from 14 s (bands at 12 k-points) to 33 s (bands at 32 k-points) on 16 vCPUs (Intel Xeon), summing to 69 s.", "Our DFT code, r²SCAN single point with band energies (20 atoms, 36 k-points, bands at 12 k-points, spin-polarised): 29 s on 4 vCPUs (Intel Xeon).", "Our DFT code, r²SCAN+SOC single point with band energies (20 atoms, 36 k-points, bands at 12 k-points): 29 s on 16 vCPUs (Intel Xeon).", "Together these used 35 vCPU-minutes."]}}